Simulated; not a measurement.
{"property": "core-level binding energies and their shifts (XPS)", "surface": "bare monoclinic ZrO₂(-111)", "species": "ClF3 (chlorine trifluoride), adsorbed whole. 2 of its F are each bonded to 1 Zr of the surface; its Cl is bonded to 1 O of the surface.", "structure_from": "r²SCAN+rVV10 in our DFT code relaxed it, after a search with a learned potential. It's the lowest structure found in which the adsorbate stays whole, but the search also met a lower product of a reaction. In that functional it lies at -1.86 eV from the clean slab and the free adsorbate.", "series": ["Core levels after adsorption of fluorinating gases on bare monoclinic ZrO₂(-111), changing the gas", "Core levels after adsorption of the compounds MF3 on bare monoclinic ZrO₂(-111), changing the central atom M", "Core levels after adsorption of ClF3 on bare oxides, changing the oxide", "Core levels after adsorption of ClF3 on monoclinic ZrO₂(-111), changing how the surface is ended"], "slab": "The slab was cut from the bulk crystal, with 3 trilayers, of which the lowest is held. Its back is bare and relaxed. Here its cell has 72 O, 36 Zr, Cl and 3 F in all, on 1.33 nm², which makes 0.75 of the added species per nm².", "definition": "A binding energy is the energy that takes one electron out of that atom's core shell, with the other electrons relaxed and the nuclei held, as in the main line of an X-ray photoelectron spectrum (XPS). It counts from the clean face's vacuum level, with the substrate's own lines held where they are on the clean face, as spectra are aligned in practice. A measured spectrum counts from the sample's Fermi level, and so lies several eV lower, so it's the distances between the lines here, the substrate's included, that compare with one. A shift is this line less the other, so that a positive one is a higher binding energy. Its initial-state part is the change in the depth of the shell's Kohn–Sham level without a hole, and its final-state part is the rest, which is negative where the hole is better screened. Satellites, multiplets and vibrations are left out.", "method": "Plane-wave PAW DFT in VASP 6.6.1, in r²SCAN, HSE06 and PBEsol, all on that one structure, with a cutoff of 450 eV, real-space projectors, Gaussian smearing of 0.05 eV, the Γ point, and the Coulomb kernel cut off across the vacuum. The PAW files are O, Zr_sv, Cl_GW and F. Each energy is the difference of two self-consistent total energies, with and without the hole (ΔSCF). The hole is spherical and has no spin, and the rest of the core is frozen. The runs have no spin. The electron leaves the slab. Our own classical correction turns the thin slab, with a hole in every cell, into a thick solid with one hole. It treats the hole as a charge in a layered dielectric (after Komsa and Pasquarello, Phys. Rev. Lett. 110, 095505, 2013), whose permittivity is the slab's own answer to a field in r²SCAN. With a hole the bands' fillings are held, with few or no empty bands, so VASP's warnings of too few bands and of their order are expected. The energy is minimised until a step gains under 3 meV, or for at most 16 steps (twice, if those still gain over 30), in PBEsol from the ground state's orbitals, and then in each other functional from the last one's. That aims at the state which grows out of the ground state, though where the hole pulls an empty level down, electrons can drift into it. Charges are Bader's, from critic2, and count the hole's own. They're only a rough guide to a shift, since a hole makes its atom's basin swell, and the border between two atoms of one element moves easily. So a species' gain of Bader electrons overstates what the hole draws from the slab, most of all where its atom is bonded to the surface. A bond here is a distance within about 0.4 Å of the sum of two covalent radii.", "scale": "The calculation gives only differences, so each functional is made to match one measured line of each element, which no shift depends on: Cl 2p3/2 at 207.39 eV in HCl gas (as given by Beach, 1985); F 1s at 694.31 eV in HF gas (as given by Beach, 1985); Zr 3d5/2 at 178.8 eV from the Fermi level in zirconium (as given by the X-Ray Data Booklet), with HSE06 made to match r²SCAN on ZrCl4 gas instead; O 1s at 539.9 eV in H2O gas (as given by Ozaki et al., 2016). ", "known_errors": "Our lab check was on OH, water and small molecules on oxides, half of them on TiO₂. r²SCAN missed 14 measured shifts between two lines of one element in one sample by 0.30 eV on average, or 11% of their mean size (HSE06 by 0.31 eV and PBEsol by 0.29 eV), and by 1.1 at most, and had the right sign in 14 of the 14 of 0.2 eV or more. It missed 4 distances between lines of unlike elements by 0.34 eV on average, or 0.16% (HSE06 by 0.26 eV and PBEsol by 0.53 eV), and by 0.5 at most. That met our own marks. It had no case like this one, with such a species on this sort of substrate, so these values' errors may be larger. A transition metal's own line in a compound is less sure: r²SCAN missed 6 measured shifts of Ti, Cr, Fe and Co between gases by 0.45 eV on average, or 18% (HSE06 by 0.30 eV). The scale of Zr is set in a metallic crystal, and carries over to other materials less well. On such scales r²SCAN's binding energies of gases were off from measurements by -0.1 to +0.1 eV for Sn, -1.2 to -0.3 eV for Ti, -1.1 to -0.3 eV for Cr, +0.3 to +0.4 eV for Fe and +0.2 to +0.9 eV for Co (at most 0.3%), and no other element was tested. A distance between such a line and another element's has that error too, and shifts between like compounds should be surer. On the molecules by which we chose the PAW files, r²SCAN's shifts differed on average from those of all-electron PySCF, whose whole core relaxes, by 0.09 eV for Cl (3%; 7 molecules; 0.03 eV in the final-state part alone), 0.03 eV for F (3%; 8 molecules; 0.01 eV in the final-state part alone), 0.05 eV for Zr (2%; 4 molecules; 0.05 eV in the final-state part alone) and 0.03 eV for O (2%; 8 molecules; 0.05 eV in the final-state part alone). In tests on a few insulators and semiconductors, a line moved by 0.03 eV on average and 0.16 at most with the holes twice as far apart, at the same coverage (21 holes, in PBEsol); by 0.03 eV on average and 0.10 at most with a thicker slab (9 holes, in PBEsol); by 0.01 eV on average and 0.08 at most with a finer k-mesh (15 holes, in PBEsol); by 0.03 eV on average and 0.13 at most with a cutoff of 600 eV and exact projectors (9 holes, in r²SCAN). Between our thin slabs of one compound, the distance of the substrate's own lines from each other varies by up to about 0.4 eV (0.7 in SrTiO₃). No shift of a surface species from a free molecule was checked against measurements, and such a one also has the error of the face's vacuum level. The lines are for this coverage, and include the field of the species in the other cells. In three PBEsol tests outside metals, a quarter of the coverage moved a line by 0.14 to 0.37 eV, or 14 to 27% of the species' change to the vacuum level. A line also depends on its structure: bonds 0.02 Å shorter moved one molecule's Hf 4f by 0.22 eV.", "substrate": {"about": "Its own lines are of a hole on one atom near the clean slab's middle, which is only 4 Å under its outermost atoms, moved by their initial-state shifts to the mean of that element's atoms there.", "binding_energy_eV": {"Zr 3d5/2": {"r²SCAN": 186.73, "HSE06": 186.76, "PBEsol": 186.43}, "O 1s": {"r²SCAN": 535.15, "HSE06": 535.18, "PBEsol": 535.34}}, "standard_deviation_of_those_atoms'_levels_in_r²SCAN_eV": {"Zr": 0.09, "O": 0.29}, "electronic_permittivity_in_the_slab's_middle_in_r²SCAN": 4.9, "change_of_the_vacuum_level_from_the_clean_face's_in_r²SCAN_eV": 0.64}, "lines": [{"line": "Cl 2p3/2", "atom": "Cl1", "which_is": "Cl in ClF3, bonded to 3 F, and to O of the surface", "atoms_like_it_with_itself": 1, "bond_lengths_ang": {"F": [1.74, 1.87, 1.9], "surface O": [1.9]}, "height_over_the_clean_face's_outermost_heavy_atom_ang": 1.4, "doubt": "Its energy was slow to settle, probably as electrons drifted into a level that the hole pulls down. So every functional's value may include some or all of that transfer, and a measured line may be split, or lie higher. ", "binding_energy_eV": {"r²SCAN": 208.24, "HSE06": 209.09, "PBEsol": 208.2}, "shifts": [{"from": "free ClF3's Cl bonded to 3 F", "eV": {"r²SCAN": -4.55, "HSE06": -4.03, "PBEsol": -4.38}, "initial-state_part_in_r²SCAN_eV": -1.23, "final-state_part_in_r²SCAN_eV": -3.32}], "in_r²SCAN": {"bader_charge_without_and_with_the_hole_e": [1.11, 1.03], "species'_gain_of_bader_electrons_with_the_hole": 0.75, "correction_for_the_hole's_images_already_included_eV": 2.27}}, {"line": "F 1s", "atom": "F2", "which_is": "F in ClF3, bonded to Cl, and to Zr of the surface", "atoms_like_it_with_itself": 2, "bond_lengths_ang": {"Cl": [1.9], "surface Zr": [2.25]}, "height_over_the_clean_face's_outermost_heavy_atom_ang": 1.2, "doubt": "Its energy was slow to settle, probably as electrons drifted into a level that the hole pulls down. So every functional's value may include some or all of that transfer, and a measured line may be split, or lie higher. ", "binding_energy_eV": {"r²SCAN": 689.79, "HSE06": 689.81, "PBEsol": 689.83}, "shifts": [{"from": "free ClF3's F bonded to Cl (the mean of 2 such atoms, at 692.35 eV in r²SCAN)", "eV": {"r²SCAN": -2.57, "HSE06": -2.43, "PBEsol": -2.61}, "initial-state_part_in_r²SCAN_eV": -0.26, "final-state_part_in_r²SCAN_eV": -2.31}], "in_r²SCAN": {"bader_charge_without_and_with_the_hole_e": [-0.55, 0.02], "species'_gain_of_bader_electrons_with_the_hole": 0.32, "range_of_the_like_atoms'_initial-state_shifts_from_this_one_eV": [0.0, 0.31], "correction_for_the_hole's_images_already_included_eV": 2.41}}, {"line": "F 1s", "atom": "F3", "which_is": "F in ClF3, bonded to Cl", "atoms_like_it_with_itself": 1, "bond_lengths_ang": {"Cl": [1.74]}, "height_over_the_clean_face's_outermost_heavy_atom_ang": 3.1, "doubt": "Its energy was slow to settle, probably as electrons drifted into a level that the hole pulls down. So every functional's value may include some or all of that transfer, and a measured line may be split, or lie higher. ", "binding_energy_eV": {"r²SCAN": 689.27, "HSE06": 689.23, "PBEsol": 689.36}, "shifts": [{"from": "free ClF3's F bonded to Cl (the one at 694.77 eV in r²SCAN, 1.61 Å from its heavy neighbour)", "eV": {"r²SCAN": -5.5, "HSE06": -5.64, "PBEsol": -5.28}, "initial-state_part_in_r²SCAN_eV": -2.91, "final-state_part_in_r²SCAN_eV": -2.59}], "in_r²SCAN": {"bader_charge_without_and_with_the_hole_e": [-0.45, 0.09], "species'_gain_of_bader_electrons_with_the_hole": 0.47, "correction_for_the_hole's_images_already_included_eV": 2.6}}, {"line": "Zr 3d5/2", "atom": "Zr4", "which_is": "surface Zr bonded to 6 O, and to F of the species", "atoms_like_it_with_itself": 2, "bond_lengths_ang": {"O": [1.99, 2.05, 2.05, 2.23, 2.27, 2.42], "species F": [2.3]}, "height_over_the_clean_face's_outermost_heavy_atom_ang": -0.8, "binding_energy_eV": {"r²SCAN": 186.69, "HSE06": 186.73, "PBEsol": 186.39}, "shifts": [{"from": "the substrate's own line", "eV": {"r²SCAN": -0.04, "HSE06": -0.03, "PBEsol": -0.04}, "initial-state_part_in_r²SCAN_eV": -0.2, "final-state_part_in_r²SCAN_eV": 0.16}], "in_r²SCAN": {"bader_charge_without_and_with_the_hole_e": [2.65, 2.71], "range_of_the_like_atoms'_initial-state_shifts_from_this_one_eV": [0.0, 0.33], "correction_for_the_hole's_images_already_included_eV": 2.19}}, {"line": "O 1s", "atom": "O5", "which_is": "surface O bonded to 3 Zr, and to Cl of the species", "atoms_like_it_with_itself": 1, "bond_lengths_ang": {"Zr": [2.24, 2.32, 2.42], "species Cl": [1.9]}, "height_over_the_clean_face's_outermost_heavy_atom_ang": -0.5, "binding_energy_eV": {"r²SCAN": 535.97, "HSE06": 536.0, "PBEsol": 536.13}, "shifts": [{"from": "the substrate's own line", "eV": {"r²SCAN": 0.82, "HSE06": 0.82, "PBEsol": 0.79}, "initial-state_part_in_r²SCAN_eV": 0.9, "final-state_part_in_r²SCAN_eV": -0.08}], "in_r²SCAN": {"bader_charge_without_and_with_the_hole_e": [-1.12, -0.74], "correction_for_the_hole's_images_already_included_eV": 2.36}}], "agreement_of_the_functionals": {"shifts_whose_sign_they_agree_on": 4, "shifts_whose_sign_they_disagree_on": 0, "other_shifts_within_0.1_eV_of_zero_in_one_or_more": 1, "their_mean_span": "0.22 eV, or 8% of the shifts' mean size"}, "clean_face's_top_atoms'_binding_energies_in_r²SCAN_eV": ["O bonded to 2 Zr, 0.0 Å deep: 534.21", "Zr bonded to 6 O, 1.4 Å deep: 186.75", "O bonded to 3 Zr, 0.4 Å deep: 534.88", "Zr bonded to 7 O, 1.4 Å deep: 186.50", "O bonded to 4 Zr, 2.1 Å deep: 535.05", "O bonded to 3 Zr, 0.9 Å deep: 534.73", "O bonded to 3 Zr, 2.5 Å deep: 534.99"], "structure": {"about": "In Å, with z along the outward normal. The atoms with lines are numbered, and the rest of the species and the slab's nearest atoms follow.", "cell_ang": [[11.97, 0.0, 0.0], [-4.981, 11.115, 0.0], [0.0, 0.0, 22.0]], "atoms": ["Cl1 0.00 0.00 0.00", "F2 0.17 -1.88 -0.24", "F3 0.34 0.03 1.70", "Zr4 0.83 2.09 -2.25", "O5 -0.39 0.03 -1.86", "F -0.13 1.86 -0.17", "O 2.36 1.13 -1.41", "O 1.71 1.19 -3.88", "O 2.10 3.69 -2.33", "O -0.34 3.95 -1.89", "Zr -2.36 0.48 -2.84", "Zr 0.20 -2.13 -2.47", "O -1.06 2.02 -3.49", "O -1.83 -1.53 -3.29", "O -1.05 -3.68 -1.89", "O 2.20 -1.45 -2.51", "O 1.43 -3.82 -2.37", "Zr 3.38 0.25 -2.84", "Zr 0.84 5.47 -2.58"]}, "run_times": ["the ground state of a slab in VASP, in PBEsol and then r²SCAN and then HSE06, with its answer to a field (112 atoms): 2,603 s on 16 vCPUs (AMD EPYC).", "a core hole of a slab in VASP, in PBEsol and then r²SCAN and then HSE06, 5 runs (112 atoms): 1,359 to 2,678 s each on 16 vCPUs (AMD EPYC, Intel Xeon).", "a core hole of a slab in VASP, in r²SCAN and then HSE06 (112 atoms): 2,616 s on 16 vCPUs (AMD EPYC)."]}